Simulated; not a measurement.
{"formula": "Li2YScTe4", "space_group": "P2/m", "property": "refractive index and optical absorption", "method": {"name": "r²SCAN with spin–orbit coupling, by independent particles, with the shift that would give HSE06's gap without the coupling, and without excitons, local fields or phonons", "program": "dft", "known_error": "In our tests it missed 15 measured gaps of compounds of Tl, Pb or Bi by 0.4 eV on average, mostly too low, and eight refractive indices were 4% too high."}, "notes": ["Each transition is smeared by 0.1 eV, which limits how well an onset is placed.", "The onsets share the error of HSE06's gap. In our tests on 150 semiconductors to which it gave 1 to 4 eV, HSE06 missed the measured gap by 0.3 eV on average, and was up to about 1 eV too narrow in ionic ones.", "The remaining notes are on the crystal's structure and ground state.", "Without spin–orbit coupling, a narrow gap in r²SCAN+rVV10 of a compound of Sb, Te, Hg or Tl can be too wide as well as too narrow.", "With spin–orbit coupling a gap in r²SCAN+rVV10 is usually too narrow, so it needn't be nearer the real one than the gap without."], "caution": "Some of these results are doubtful; see the notes after them.", "structure": {"cell": {"a": 7.344, "b": 4.235, "c": 7.388, "beta": 109.28}, "sites": [["Li", "1a", 0, 0, 0], ["Li", "1e", 0.5, 0.5, 0], ["Y", "1f", 0, 0.5, 0.5], ["Sc", "1g", 0.5, 0, 0.5], ["Te", "2m", 0.261, 0, 0.7526], ["Te", "2n", 0.2615, 0.5, 0.254]], "relaxed_in": "r²SCAN+rVV10", "starting_structure": "a calculated one from the Alexandria database"}, "values": {"refractive_index_at_long_wavelengths": 2.87, "electronic_permittivity": 8.23, "refractive_index_at_589_nm": 3.56, "refractive_index_at_589_nm_by_polarisation": {"perpendicular to the ab plane": 3.2, "along b": 3.69, "along a": 3.76}, "birefringence_at_long_wavelengths": 0.194, "birefringence_at_589_nm": 0.562, "abbe_number": null, "onset_of_direct_absorption_at_1_per_μm_eV": 1.88, "onset_above_band_gap_eV": 0.79, "onset_of_direct_absorption_at_10_per_μm_eV": 2.28, "direct_absorption_at_589_nm_per_μm": 5.8, "efficiency_of_an_ideal_solar_cell_0.5_μm_thick_by_direct_absorption_percent": 14.9}, "ground_state": {"method": "r²SCAN+rVV10", "program": "dft", "energy_above_hull_meV_per_atom": 16, "magnetic_order": "none"}, "notes_on_the_results": {"notes": ["Every transition is moved up by 0.37 eV, which without the coupling would make the least direct gap 1.39 eV, as in HSE06. The coupling narrows r²SCAN's least direct gap by 0.29 eV, to 0.73 eV, which the shift makes 1.10 eV. It narrows r²SCAN's band gap by 0.29 eV, and the same change turns the 1.39 eV in HSE06 into 1.10 eV.", "Direct absorption that is under 1 per μm, but can still matter in a thick piece, begins at the least direct gap of 1.10 eV.", "Some polarisation reaches 1 per μm at 1.81 eV, and at 2.08 eV all of them do, a spread of 0.26 eV. The first polarisation lies along b and the last perpendicular to the ab plane, 90° apart.", "Up to 8 eV, the mean ε₂, smoothed by 0.1 eV, has peaks of 9.4 at 2.8 eV and 8.8 at 6.5 eV.", "Light of 589 nm lies above the direct gap, so the index there is the real part of a complex one, which we haven't tested and which can change fast with the wavelength. The mean index rises by 0.4953 from 656 to 486 nm, for an Abbe number of 5.2, which doesn't count, since the crystal absorbs at or near those wavelengths.", "Sunlight (AM1.5G) offers 44.3 mA/cm² above the band gap of 1.10 eV, of which a film 500 nm thick on a mirror, with no reflection at its front, absorbs 20.7. With only the radiative loss of a perfect absorber with that gap, a film's efficiency would be 14.9%.", "Without the coupling, by the same functional and shift, absorption would reach 1 per μm at 2.13 eV, which is 0.74 eV above its band gap of 1.39 eV; the spread between polarisations would be 0.35 eV; at 589 nm the absorption would be 0.51 per μm and the index 3.48; a film's efficiency would be 15.4%."]}, "run_times": {"this_property": ["r²SCAN single point, 2 runs (8 atoms): 8 s (48 k-points) and 12 s (168 k-points) on 4 vCPUs (Intel Xeon).", "r²SCAN single point with band energies, 2 runs (8 atoms, 48 k-points): 17 s (bands at 21 k-points) and 30 s (bands at 111 k-points) on 4 vCPUs (Intel Xeon).", "HSE06 single point with band energies (8 atoms, 80 k-points, bands at 5 k-points): 18 s on 16 vCPUs (Intel Xeon).", "r²SCAN+SOC single point with band energies (8 atoms, 48 k-points, with a search for the band edges over many further k-points): 11 s on 16 vCPUs (Intel Xeon).", "r²SCAN+SOC single point with independent-particle optics (8 atoms, 252 k-points, 2,016-point k-mesh for the optics, 192 bands): 5.2 min on 16 vCPUs (Intel Xeon).", "r²SCAN single point with independent-particle optics (8 atoms, 252 k-points, 2,016-point k-mesh for the optics, 96 bands): 73 s on 16 vCPUs (Intel Xeon).", "r²SCAN single point with independent-particle optics (8 atoms, 80 k-points, 96 bands, k·p interpolation between the k-points): 1.9 min on 4 vCPUs (Intel Xeon).", "Together these used 2.1 vCPU-hours."]}}